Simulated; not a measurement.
{"formula": "Ge(SeO3)2", "space_group": "Pa-3", "property": "point defect", "of": {"defect": "Ge vacancy"}, "method": {"name": "r²SCAN supercell at one k-point, searched from several starting structures in PBEsol, corrected for its size, and set against HSE06's band edges", "program": "VASP 6.6.1, with our DFT code for the band edges and the permittivity, and pydefect 0.10.1 for the correction"}, "notes": ["The remaining notes are on the crystal's structure and ground state.", "The gap in r²SCAN is typically 20 to 30% too narrow, by our tests."], "caution": "Some of these results are doubtful; see the notes after them.", "structure": {"cell": {"a": 7.799}, "sites": [["Ge", "4a", 0, 0, 0], ["Se", "8c", 0.3297, 0.3297, 0.3297], ["O", "24d", 0.0279, 0.7384, 0.4699]], "relaxed_in": "r²SCAN", "starting_structure": "a calculated one from the Materials Project"}, "values": {"stable_charges": null, "transition_levels": null, "formation_energy_with_fermi_level_at_valence_band_top_eV": null, "formation_energy_with_fermi_level_in_mid_gap_eV": null}, "ground_state": {"method": "r²SCAN", "program": "our DFT code", "energy_above_hull_meV_per_atom": 5, "magnetic_order": "none"}, "notes_on_the_results": {"notes": ["Charges from +2 to −4 were calculated, in a supercell of 72 atoms whose images lie 11.0 Å apart. There, at one mean-value k-point, away from Γ, VASP relaxed 17 defect structures with PBEsol, and then, with r²SCAN, the best at each charge that the defect held. A relaxation stops, often at its first step in the second functional, once it is predicted to gain under 4 meV more in the first or 8 meV in the second, and that gain is counted. One that runs out of steps may have up to 50 meV left. The size correction (after Kumagai and Oba) uses a static permittivity of 7.7.", "The band edges are HSE06's, by our DFT code, 5.1 eV apart. Aligned by the mean electrostatic potential, HSE06's valence-band top lies 0.74 eV below r²SCAN's, and its conduction-band bottom 0.44 eV above r²SCAN's, whose gap is 3.91 eV with the supercell's settings. Unless it is said below, a deep level stays put while those edges move, so its depth changes by that edge's shift.", "The defect's levels aren't settled, since at a charge of 0, −1, −2 and −4 the whole cell rearranged. Started from the same rearrangement, the perfect supercell gains nothing that matters in PBEsol, so the rearrangement is the defect's own, and reaches too far for this cell.", "The study goes on without counting those runs of the defect, so none of the numbers below is settled. That leaves no calculated state at a charge of 0, −1 and −4, though one there may be stable. It may lie far lower, so any formation energy below may be far too high, and any charge beyond those that were calculated is a guess. As the Fermi level rises through the gap, the defect's charge goes from 0 to −1, then −2, then −3. (0/−1) isn't settled: at a charge of 0, a state that holds its hole may be missing. (−1/−2) isn't settled: at a charge of −1, a state that holds its hole may be missing. (−2/−3) lies 2.47 eV above the valence-band top and 2.62 eV below the conduction-band bottom. It isn't known whether the defect can turn positive.", "At a charge of −3, with one unpaired electron and 62% of the atoms' spin on four O, its 6 nearest O (at first 1.89 Å away) move about 0.25 Å outwards. At a charge of −2, its 6 nearest O (at first 1.89 Å away) move about 0.25 Å outwards.", "Formation energy, not settled: 7.24 eV with the Fermi level in mid-gap (11.91 eV or less at the valence-band top and −0.40 eV at the conduction-band bottom), under the conditions of growth that favour the defect most, with a chemical potential, counted from the element at 0 K, of −3.47 eV for Ge, in equilibrium with O₂ gas at 1000 K and 1 bar and elemental Se. Under the conditions that favour it least, it costs 0.32 eV more. Where the energy is below zero, the defect would form until it had moved the Fermi level.", "At a charge of −2 the defect can capture an electron from the conduction-band bottom, which frees 2.62 eV. Its luminescence isn't settled, since its levels aren't, so these numbers are only for information. The atoms then move, by 1.9 amu^½ Å in mass-weighted distance, and give 0.41 eV to phonons, so the emission peaks at 2.21 eV. Of that relaxation, 0.25 eV is the correction for the cell's size, mostly for the ions' polarisation beyond it. The motion and its forces are only those within the cell. By the forces that set off that motion, the phonons' mean energy is 58 meV, and so the Huang–Rhys factor is 7.2. That makes the band 0.36 eV wide at half its height in the cold, and 0.41 eV at 300 K. The two states' parabolas cross 2.9 eV up, which is the classical barrier to capture without light. Any error in HSE06's gap passes into these energies.", "At a charge of +2, 0, −1, −2 and −4 at least one starting structure didn't settle, or rearranged the whole cell, and is left out. At a charge of −2 or above, the vacancy's holes can bond the anions around it in many ways. So further starting structures brought those anions together, or moved one towards the empty site. The most promising new structures, if any, were also relaxed in r²SCAN, and count where it finds them clearly lower. A still lower one isn't ruled out. Not every starting structure settled in the search for a distortion that traps a hole at a charge of −2, so a lower state at a charge of −1 may have been missed.", "These further numbers aren't settled. States at a charge of 0, −1, −2 and −4 aren't counted, since the whole cell rearranged. If they are counted, then by r²SCAN's own states, at 0, −1, −2, −3 and −4, (0/−1) lies 2.09 eV above the valence-band top, (−1/−2) lies 2.26 eV above the valence-band top, (−2/−3) lies 1.87 eV below the conduction-band bottom and (−3/−4) lies 1.51 eV below the conduction-band bottom. The formation energy in mid-gap is then 6.57 eV, under the conditions of growth that favour the defect most.", "The remaining notes are on the crystal's structure and ground state.", "The crystal lies 5 meV per atom above another structure of this formula, one from the Materials Project in space group P2_1/c."], "on_the_method": {"known_error": "This sort of defect wasn't checked systematically, but donors' levels deeper than 0.1 eV were 0.4 eV from measured ones on average, and anion vacancies' 0.6 eV; formation energies were 0.5 eV off for Schottky and Frenkel pairs, nearly all in halides, and a like calculation of neutral oxygen vacancies was 0.8 eV off."}}, "run_times": {"this_property": ["Our DFT code, r²SCAN single point (36 atoms, 3×3×3 k-mesh): 11 s on 4 vCPUs (AMD EPYC).", "Our DFT code, HSE06 single point with band energies (36 atoms, 3×3×3 k-mesh, bands at 1 k-point): 56 s on 16 vCPUs (AMD EPYC).", "Our DFT code, r²SCAN single point with band energies (36 atoms, 54 k-points, bands at 4 k-points): 21 s on 4 vCPUs (AMD EPYC).", "Our DFT code, r²SCAN DFPT Γ-point phonons, permittivity and Born charges with their ground state (36 atoms, 3×3×3 k-mesh, further k-points of its own for the field's response): 76 s on 16 vCPUs (AMD EPYC).", "pydefect, finite-size charge corrections, 20 runs: 2 to 3 s each on 4 vCPUs, summing to 44 s.", "Its runs, timed or not, include those on the perfect crystal, and any on an element, but not those behind its hull of competing phases."]}}